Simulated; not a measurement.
{"formula": "Rb2K2RuO4", "space_group": "C2/m", "property": "effective masses", "method": {"name": "r²SCAN without spin–orbit coupling or phonons, as the bare bands' conductivity masses, averaged over each edge's carriers at 300 K", "program": "The DFT code and BoltzTraP2 26.3.1"}, "notes": ["A carrier's mass is the harmonic mean over directions.", "The distance to the next band is the least at one k-point, among the states within 0.1 eV of the edge.", "The masses are averaged over magnetic domains.", "The moments are held in their order, which a real crystal may have lost at 300 K. Another order, even of nearly the same energy, can halve or double a heavy mass.", "Values are capped at 50 mₑ. A heavier mass is only rough, and the interpolation's noise can make it far too light.", "The remaining notes are on the crystal's structure and ground state.", "r²SCAN can choose the wrong magnetic order, or give one to a crystal that really has none."], "caution": "Some of these results are doubtful; see the notes after them.", "values": {"electron_mass_mₑ": 33, "electron_masses_by_direction_mₑ": {"along b": 28, "at 9° from a": 28, "at 9° from the normal to the ab plane": "over 50"}, "electron_density_of_states_mass_mₑ": 15, "effective_density_of_conduction_states_at_300_K_per_cm3": 1.5e+21, "distance_to_the_next_conduction_band_of_its_spin_eV": 0.67, "hole_mass_mₑ": "over 50", "hole_masses_by_direction_mₑ": {"at 16° from [101]": 42, "along b": "over 50", "at 4° from [10−1]": "over 50"}, "hole_density_of_states_mass_mₑ": 19, "effective_density_of_valence_states_at_300_K_per_cm3": 2.1e+21, "distance_to_the_next_valence_band_of_its_spin_eV": 0.0}, "structure": {"cell": {"a": 9.158, "b": 6.342, "c": 6.399, "beta": 103.88}, "sites": [["Rb", "4i", 0.1897, 0, 0.5837], ["K", "4i", 0.3721, 0, 0.121], ["Ru", "2a", 0, 0, 0], ["O", "8j", 0.0977, 0.2107, 0.1933]], "relaxed_in": "r²SCAN", "starting_structure": "a calculated one, made by putting other elements into a structure from the Materials Project or the Crystallography Open Database and relaxing it with the learned potential PET-OMat"}, "ground_state": {"method": "r²SCAN", "program": "dft", "energy_above_hull_meV_per_atom": 11, "magnetic_order": "antiferromagnetic", "kind_of_order_is_decided_in_this_method": false}, "notes_on_the_results": {"notes": ["Electrons: 27.6 mₑ along b, 27.8 at 9° from a and 53 at 9° from the normal to the ab plane, with a harmonic mean of 32.9. Their density-of-states mass, with all bands and valleys, is 15.2 mₑ. At the edge's own wavevector, the next band of its spin lies 0.71 eV higher. Among the states within 0.1 eV of the edge, that vertical distance falls to about 0.67 eV.", "Holes: 42.2 mₑ at 16° from [101], 59 along b and 75 at 4° from [10−1], with a harmonic mean of 56. Their density-of-states mass, with all bands and valleys, is 18.9 mₑ. At the edge's own wavevector, the next band of its spin lies 0.08 eV lower. Among the states within 0.1 eV of the edge, that vertical distance falls to zero.", "The gap of these bands, 0.75 eV, is well under HSE06's, 2.10, so their edges may be other states than the real ones, or have other shapes.", "The magnetic cell is twice as large as the crystal's primitive cell. That folds the bands, so the next band can be the same one, brought from another wavevector.", "The remaining notes are on the crystal's structure and ground state.", "The magnetic order is undecided, since the lowest states are too close to rank with confidence.", "The gap depends on the order: in r²SCAN and on the same k-points, another state, with a net moment of 2.0 μB per formula unit, has a gap that is 0.13 eV narrower.", "Without a U, the gap in r²SCAN of a compound with moments on an open d shell can be several times too narrow.", "The ground state leaves out spin–orbit coupling, which is strong on Ru, and can change or remove the moments, and with them the order and any gap."], "on_the_method": {"known_error": "We have no test on magnets or on bands as narrow as its electrons' and holes', whose masses depend strongly on the functional, and whose real carriers often hop as small polarons."}}, "run_times": {"this_property": ["r²SCAN single point with band energies, 5 runs (18 atoms, 96 k-points, spin-polarised): from 10 s (bands at 1 k-point) to 2.2 min (bands at 320 k-points) on 16 vCPUs, summing to 4.3 min.", "BoltzTraP2, band interpolation and Boltzmann transport (18 atoms, 6 bands, 85 irreducible k-points): 3 s on 4 vCPUs (AMD EPYC).", "Together these used 70 vCPU-minutes."]}}